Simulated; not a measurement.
{"formula": "BaPdInGa", "space_group": "R3m", "property": "Bader charges", "method": {"name": "r²SCAN, with Bader's analysis of the density", "program": "our DFT code", "known_error": "In our tests on over 100 crystals, our DFT code's and VASP's mean charges of an element differed by 0.01 e in the median, and by about 0.3 e at most, in perchlorates, where our DFT code's match a calculation with all the electrons."}, "notes": ["A Bader charge is not an oxidation state: in a salt it's usually smaller, and in an alloy it also counts how the atoms share the space.", "Our own script averages the atoms' charges, and gives any maximum of the density on a bond between two like atoms of a non-metal or metalloid to those atoms.", "Electrons between the atoms, as in an electride, count as an atom's unless the density has a maximum there."], "values": {"mean_charges_e": {"Ba": 1.21, "Pd": -0.94, "In": -0.16, "Ga": -0.11}, "mean_basin_volumes_Å3": {"Ba": 30.8, "Pd": 25.4, "In": 30.1, "Ga": 21.7}}, "structure": {"cell": {"a": 4.511, "c": 18.39}, "sites": [["Ba", "3a", 0, 0, 0], ["Pd", "3a", 0, 0, 0.1944], ["In", "3a", 0, 0, 0.8018], ["Ga", "3a", 0, 0, 0.5388]], "relaxed_in": "r²SCAN", "starting_structure": "a calculated one from the Alexandria database"}, "ground_state": {"method": "r²SCAN", "program": "our DFT code", "energy_above_hull_meV_per_atom": 100, "magnetic_order": "none"}, "run_times": {"this_property": ["Our DFT code, r²SCAN single point with Bader charges (4 atoms, 2,646 k-points): 45 s on 4 vCPUs (Intel Xeon)."]}}